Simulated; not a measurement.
{"formula": "ScNbNi2Sn2", "space_group": "R3m", "property": "phonon spectrum", "method": {"name": "harmonic phonons by finite displacements in r²SCAN", "program": "The DFT code for the forces and phonopy 4.13 for the interpolation, with our own scripts for the force constants and sums", "known_error": "In our tests of r²SCAN on insulators without moments, the highest optical frequency at Γ, without any longitudinal shift, was typically 1.3% from the measured one (91 crystals) and the entropy at 298 K 1.2% (62), with nine in ten within about 6 and 4%, but one soft polar mode was 30% too low."}, "notes": ["The force constants are from frozen waves at 4 distinct wavevectors, on a superlattice that is at least 8 Å across.", "The LO–TO splitting is from Born charges and ε∞ found by perturbation theory with r²SCAN.", "The optical frequencies at Γ are without the shift of the longitudinal modes.", "On a superlattice under 10 Å across the displacements may be off by 5% or more, since it has few of the long waves on which they rest.", "The sums over the modes are given whether or not the crystal survives to each temperature, and leave out anharmonicity and thermal expansion.", "An instability between the calculated wavevectors could be missed, as could a weak one to a uniform strain.", "The Debye temperature is that of a Debye spectrum with the same mean frequency, and can lie far from the usual one, which rests on the sound waves.", "The dispersion's lines are in the reciprocal axes of the conventional cell, and run from Γ up to the wave that doubles the primitive cell. A point with * is interpolated, which is least sure for the lowest branches, and can make a real mode imaginary. At ζ = 0 the longitudinal modes have their shift for that direction. On a superlattice under 10 Å across, a low mode with * can be off by half or more, as one was in our test of HfVGe.", "Wavevectors q are in the reciprocal axes of the conventional cell.", "The values leave out spin–orbit coupling.", "The remaining notes are on the crystal's structure and ground state.", "In an intermetallic compound, boride, carbide or silicide of a transition metal, the gap in r²SCAN can be too wide as well as too narrow."], "structure": {"cell": {"a": 4.255, "c": 20.932}, "sites": [["Sc", "3a", 0, 0, 0], ["Nb", "3a", 0, 0, 0.4976], ["Ni", "3a", 0, 0, 0.3787], ["Ni", "3a", 0, 0, 0.8703], ["Sn", "3a", 0, 0, 0.2492], ["Sn", "3a", 0, 0, 0.7491]], "relaxed_in": "r²SCAN", "starting_structure": "a calculated one from the Materials Project"}, "values": {"has_imaginary_modes": false, "highest_frequency_cm-1": 281, "optical_frequencies_at_gamma_cm-1": [121, 121, 158, 172, 172, 192, 221, 221, 226, 228, 228, 244, 250, 250, 262], "highest_longitudinal_frequency_at_gamma_cm-1": 280, "frequencies_at_zone_boundary_cm-1": {"q = (0, 0, 3/2)": [72, 72, 80, 80, 104, 134, 182, 182, 185, 219, 219, 219, 228, 228, 250, 250, 262, 281], "q = (0, 1/2, 1)": [104, 112, 113, 119, 121, 155, 167, 172, 195, 200, 217, 224, 233, 234, 246, 255, 256, 262], "q = (1/2, 0, 1/2)": [112, 115, 118, 122, 124, 131, 170, 172, 203, 205, 216, 221, 223, 232, 243, 255, 256, 271]}, "dispersion_cm-1": {"(ζ, 0, 0)": {"ζ = 0": [0, 0, 0, 121, 121, 158, 172, 172, 192, 221, 222, 226, 228, 233, 244, 250, 262, 274], "ζ = 3/8*": [98, 102, 107, 123, 128, 145, 171, 172, 194, 206, 214, 224, 225, 238, 245, 254, 255, 270], "ζ = 3/4*": [77, 77, 97, 122, 138, 148, 166, 171, 187, 210, 210, 225, 227, 230, 251, 254, 257, 276], "ζ = 9/8*": [57, 69, 96, 96, 107, 148, 174, 180, 186, 213, 216, 224, 228, 230, 251, 252, 260, 278], "ζ = 3/2": [104, 112, 113, 119, 121, 155, 167, 172, 195, 200, 217, 224, 233, 234, 246, 255, 256, 262]}, "(ζ, ζ, 0)": {"ζ = 0": [0, 0, 0, 121, 121, 158, 172, 172, 192, 221, 222, 226, 228, 233, 244, 250, 262, 274], "ζ = 1/6*": [74, 89, 111, 119, 128, 138, 173, 182, 186, 210, 215, 222, 229, 234, 245, 254, 258, 270], "ζ = 1/4*": [97, 106, 112, 122, 140, 146, 165, 185, 188, 205, 219, 220, 225, 233, 243, 253, 260, 265], "ζ = 1/3*": [106, 112, 117, 128, 136, 139, 160, 186, 194, 213, 217, 219, 225, 234, 241, 257, 257, 261], "ζ = 1/2": [104, 112, 113, 119, 121, 155, 167, 172, 195, 200, 217, 224, 233, 234, 246, 255, 256, 262]}, "(0, 0, ζ)": {"ζ = 0": [0, 0, 0, 121, 121, 159, 172, 172, 196, 221, 221, 226, 228, 228, 250, 250, 254, 280], "ζ = 3/8*": [20, 20, 32, 117, 117, 157, 173, 173, 194, 221, 221, 224, 228, 228, 250, 250, 256, 280], "ζ = 3/4*": [39, 39, 63, 107, 107, 153, 177, 177, 189, 220, 220, 222, 228, 228, 250, 250, 259, 281], "ζ = 9/8*": [58, 58, 90, 93, 93, 143, 181, 181, 186, 220, 220, 220, 228, 228, 250, 250, 261, 281], "ζ = 3/2": [72, 72, 80, 80, 104, 134, 182, 182, 185, 219, 219, 219, 228, 228, 250, 250, 262, 281]}}, "density_of_states": {"bin_width_cm-1": 20, "percent_of_modes": [0, 0, 1, 2, 4, 13, 10, 4, 9, 7, 12, 16, 16, 6, 0]}, "mean_frequency_cm-1": 186, "mean_frequency_by_element_cm-1": {"Sc": 224, "Nb": 182, "Ni": 207, "Sn": 149}, "debye_temperature_of_the_mean_frequency_K": 357, "widest_gap_cm-1": 0, "zero_point_energy_meV_per_atom": 34.6, "vibrational_free_energy_meV_per_atom": {"50 K": 34, "100 K": 32, "200 K": 16, "298 K": -10, "600 K": -133, "1000 K": -356}, "vibrational_entropy_J_per_K_mol_atoms": {"50 K": 1.9, "100 K": 8.5, "200 K": 21.1, "298 K": 30.0, "600 K": 46.8, "1000 K": 59.4}, "isochoric_heat_capacity_J_per_K_mol_atoms": {"50 K": 5.1, "100 K": 14.3, "200 K": 21.3, "298 K": 23.2, "600 K": 24.5, "1000 K": 24.8}, "isochoric_specific_heat_at_298_K_J_per_g_K": 0.283, "mean_on_site_force_constant_N_per_m": {"Sc": 139, "Nb": 194, "Ni": 157, "Sn": 174}, "rms_displacement_along_one_axis_at_298_K_Å": {"Sc": 0.071, "Nb": 0.062, "Ni": 0.067, "Sn": 0.066}, "rms_displacement_along_one_axis_at_0_K_Å": {"Sc": 0.043, "Nb": 0.034, "Ni": 0.039, "Sn": 0.033}, "rms_displacement_by_axis_at_298_K_Å": {"Sc": {"c": 0.071, "perpendicular to c": 0.071}, "Nb": {"c": 0.061, "perpendicular to c": 0.062}, "Ni": {"c": 0.067, "perpendicular to c": 0.067}, "Sn": {"c": 0.066, "perpendicular to c": 0.065}}}, "ground_state": {"method": "r²SCAN", "program": "dft", "energy_above_hull_meV_per_atom": 0, "magnetic_order": "none"}, "notes_on_the_results": {"notes": ["The zone's boundary is listed only where a wave doubles the cell. The softest mode there has 45% of its kinetic energy on Sn, 31% on Nb and 24% on Ni, and moves the atoms mostly perpendicular to c.", "The spectrum has no gap wider than 6 cm⁻¹."]}, "run_times": {"this_property": ["r²SCAN single point (6 atoms, 512 k-points): 19 s on 4 vCPUs (AMD EPYC).", "r²SCAN single point, 42 runs: from 11 s (6 atoms, 512 k-points) to 32 s (12 atoms, 256 k-points) on 16 vCPUs (AMD EPYC), summing to 16 min.", "r²SCAN DFPT permittivity and Born charges with their ground state (6 atoms, 242 k-points, further k-points of its own for the field's response): 20 s on 16 vCPUs (AMD EPYC).", "phonopy, phonon spectrum and thermal properties from given force constants (6 atoms): 2 s on 4 vCPUs (AMD EPYC).", "phonopy, phonon density of states from given force constants (6 atoms): 2 s on 4 vCPUs (AMD EPYC).", "phonopy, phonon dispersion from given force constants (6 atoms): 1 s on 4 vCPUs (AMD EPYC).", "Together these used 4.3 vCPU-hours."]}}